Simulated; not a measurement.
{"formula": "BaMg3Ga2", "space_group": "C2/m", "property": "plasma frequency and Fermi velocity", "method": {"name": "r²SCAN", "program": "The DFT code and BoltzTraP2 26.3.1", "known_error": "In our tests on 28 metals, its plasma frequencies missed the measured ones by 13% in the median and were mostly too high, most of all in the magnets Fe and FeSn, at 1.7 and 2.6 times the measured."}, "notes": ["BoltzTraP2 interpolated the bands from 1403 irreducible k-points. The sums over the Fermi surface are at 300 K, without spin–orbit coupling. The plasma frequency is Drude's, unscreened. All electrons are taken to have one mean free path λ, which isn't calculated. Correlations that make electrons heavier are left out."], "structure": {"cell": {"a": 16.972, "b": 4.605, "c": 8.611, "beta": 114.19}, "sites": [["Ba", "4i", 0.1534, 0, 0.0735], ["Mg", "4i", 0.037, 0, 0.3579], ["Mg", "4i", 0.3198, 0, 0.5574], ["Mg", "4i", 0.4079, 0, 0.3211], ["Ga", "4i", 0.1837, 0, 0.6701], ["Ga", "4i", 0.4811, 0, 0.8436]], "relaxed_in": "r²SCAN", "starting_structure": "a calculated one from the Alexandria database"}, "values": {"plasma_frequency_eV": 3.35, "rms_fermi_velocity_1e5_m_per_s": 5.04, "resistivity_times_mean_free_path_1e-16_ohm_m2": 24.0, "lowest_plasma_frequency_eV": 2.36, "highest_plasma_frequency_eV": 4.04, "resistivity_times_mean_free_path_along_best_axis_1e-16_ohm_m2": 17.4, "resistivity_times_mean_free_path_along_worst_axis_1e-16_ohm_m2": 42.0}, "ground_state": {"method": "r²SCAN", "program": "dft", "energy_above_hull_meV_per_atom": 9, "magnetic_order": "none"}, "notes_on_the_results": {"notes": ["The plasma frequency is 4.04 eV along b, 3.45 at 6° from a and 2.36 at 6° from the normal to the ab plane, with a root mean square of 3.35. On their own k-mesh, these sums have 0.43 states per eV and atom at the Fermi level.", "The resistivity times λ is 17.4 × 10⁻¹⁶ Ω m² along b, 22.9 at 7° from a and 42.0 at 7° from the normal to the ab plane, with a harmonic mean of 24.0."]}, "run_times": {"this_property": ["r²SCAN single point with band energies, 7 runs (12 atoms, 160 k-points): from 14 s (bands at 86 k-points) to 51 s (bands at 1,403 k-points) on 16 vCPUs, summing to 3.1 min.", "BoltzTraP2, band interpolation and Boltzmann transport, 4 runs (12 atoms, 7 bands): from 4 s (214 irreducible k-points) to 9 s (1,403 irreducible k-points) on 4 vCPUs (Intel Xeon), summing to 23 s.", "Together these used 52 vCPU-minutes."]}}